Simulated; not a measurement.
{"property": "adsorption energy", "adsorbate": "MeCHO", "adsorbate_name": "acetaldehyde", "adsorbate_formula": "C2H4O", "surface": "TiN(111), with a full layer of NH in the places of the next N", "series": ["Adsorption of aldehydes and ketones on TiN(111), with a full layer of NH in the places of the next N, changing the groups on the carbonyl", "Adsorption of MeCHO on TiN(111), changing how the surface is ended"], "definition": "The energy of the slab with one adsorbate, less those of the relaxed clean slab and the free adsorbate, so that a negative one means binding. It has no zero-point, thermal or spin–orbit term.", "method": "Plane-wave PAW DFT, with a dipole correction and Gaussian smearing of 0.2 eV, extrapolated to none. r²SCAN+rVV10 relaxed the slabs at a cutoff of 570 eV with a shifted 2×2 mesh, and their energies are single points with a shifted 3×3 mesh. rev-vdW-DF2 and vdW-DF2 each relaxed the lowest structure and its references again, with no search of its own (so a looser form may be lower in it) and with the slab scaled to its own lattice, at 510 eV (570 for vdW-DF2). The free adsorbate is in a box, at Γ with 0.01 eV of smearing. The DFT code's cutoffs are the middle of a smooth edge, and its single points have its search for lower electronic states. The slab's runs have no spin.", "slab": "The slab was cut from the bulk crystal, with 7 atomic layers, of which 4 are Ti. The lowest 3 are held at the bulk's places. A held layer of O covers its back. Its cell has 48 Ti, 48 N, 12 H and 12 O, and one adsorbate on one side, which is 1.08 per nm².", "search": "The learned potential PET-MAD with D3 and another learned potential proposed poses from 240 starts and 48 further moves. DFT took a few steps in 10 trials, and went on to relax 4. The search was for the whole molecule, and didn't look for its reactions, whose products may lie much lower. Starts were put in contact, so a barrier may lie between the gas and a structure here.", "known_errors": "This sort of face wasn't checked against measurements. On others r²SCAN+rVV10 mostly bound small adsorbates too strongly, with mean errors of 23% for atoms, radicals and CO on bare metals, 31% for other molecules there and 41% on bare conducting compounds. Against the RPA on its own structures, on Cu, Ru, Mo and TiN, r²SCAN+rVV10 bound molecules more strongly by 0.42 eV on average (44%, in 38 cases), and atoms and radicals by 0.45 eV (12%, in 17). rev-vdW-DF2 did so by 21% and 13%. In 70 random cases, two searches that were at least as thorough as this one differed by over 0.05 eV in five (by up to 1.2 eV, or about 50%), and in a sixth only one of them found a minimum with the molecule whole. So a lower structure is missed in a few per cent or more. In 25 cases, 1.3 to 2 times the area moved the energy by 0.02 eV on average (1%), and 0.19 at most. On ten metallic faces two more held layers moved CO's and O's energies by 0.06 eV on average (2%), and by 0.13 at most.", "notes": ["The full, ordered layer is an idealised ending."], "adsorption_energy_eV": {"r²SCAN+rVV10": -0.34, "rev-vdW-DF2": -0.28, "vdW-DF2": -0.3}, "agreement": "The 3 functionals agree on the sign. They span 0.06 eV, or 18% of r²SCAN+rVV10's value.", "in_r²SCAN+rVV10": {"geometry": {"about": "A bond here is a distance within 0.4 Å of the sum of two covalent radii, or 0.3 Å with H.", "binding": "No atom of it is within bonding distance of the surface, and it has no ordinary hydrogen bond.", "pair_that_comes_nearest_to_a_bond_ang": {"adsorbate O to surface H": 2.39}, "height_of_its_lowest_C_over_the_outermost_N_ang": 2.96, "its_most_changed_bonds_free_and_adsorbed_ang": {"C–O": [[1.203, 1.208]], "C–H": [[1.093, 1.097], [1.087, 1.089], [1.093, 1.093], [1.114, 1.114]], "C–C": [[1.495, 1.492]]}, "largest_move_in_the_slab_but_for_H_ang": {"Ti": 0.02}, "shortest_distance_to_its_periodic_images_ang": 7.52}, "parts_of_the_energy_eV": {"straining_the_slab": 0.05, "straining_the_adsorbate": 0.0, "joining_the_two_in_those_shapes": -0.39}, "rVV10's_term_within_the_whole_eV": -0.21, "bader_charges_e": {"net_on_the_adsorbate's_atoms": -0.02}, "dipole_of_the_free_adsorbate_debye": 2.85, "work_function_clean_and_covered_eV": [2.49, 2.57], "structure": {"about": "In Å, from the slab's nearest atom, with z along the outward normal.", "cell_ang": [[10.347, 0.0, 0.0], [-5.174, 8.961, 0.0], [0.0, 0.0, 31.0]], "adsorbate": ["C -1.18 1.82 2.13", "C -1.86 3.13 1.95", "O -3.06 3.29 1.97", "H -1.88 1.05 2.44", "H -0.35 1.91 2.84", "H -0.75 1.54 1.16", "H -1.18 4.00 1.77"], "nearest_atoms_of_the_slab": ["H 0.00 0.00 0.00", "H 0.06 3.21 0.00", "H -2.81 1.63 0.00", "H -2.77 4.62 0.00", "N -0.05 0.14 -1.00", "N -0.04 3.14 -1.00", "N -2.65 1.64 -1.00", "H -5.18 3.13 0.01", "H -0.05 6.13 0.01", "N -2.64 4.63 -1.00", "H 2.56 1.62 0.02", "H -2.65 -1.37 0.02", "Ti 0.81 1.64 -2.06", "Ti -1.77 0.16 -2.06", "N -0.05 6.12 -1.00", "N -5.22 3.13 -1.01", "Ti -1.77 3.14 -2.05"]}}, "as_the_other_functionals_relaxed_it": {"rev-vdW-DF2": {"lattice_longer_by_percent": 0.1, "distance_from_its_O_to_H_ang": 2.35}, "vdW-DF2": {"lattice_longer_by_percent": 2.5, "distance_from_its_O_to_H_ang": 2.43}}, "orbital_levels_from_the_vacuum_eV": {"about": "An empty level within 1.2 eV of the vacuum is left out.", "r²SCAN+rVV10": {"free_adsorbate": {"highest_filled": -6.19, "lowest_empty": -1.66}}}, "runs_below": "They are those on the slab with its adsorbate, and any that ran out of memory. The references' had like inputs, and are left out with their warnings. The first steps were stopped after six on purpose, which the DFT code can call a failure.", "run_times": ["relaxations with a learned potential, and not DFT (127 atoms): 45 s on one shared H100.", "search for poses with the learned potential PET-MAD-S 1.6.0 and D3 (127 atoms): 1,094 s on 16 vCPUs (Intel Xeon).", "r²SCAN+rVV10 first steps from several poses in the DFT code, 3 runs (127 atoms): 446 to 2,980 s each on 8 vCPUs (AMD EPYC, Intel Xeon).", "r²SCAN+rVV10 relaxation, 3 runs (127 atoms): 99 to 1,462 s each on 8 vCPUs (AMD EPYC, Intel Xeon).", "run in the DFT code that needed more memory, 2 runs: 398 to 816 s each on 8 vCPUs (AMD EPYC, Intel Xeon).", "r²SCAN+rVV10 single point (127 atoms): 648 s on 16 vCPUs (Intel Xeon).", "r²SCAN+rVV10 single point (127 atoms): 604 s on 8 vCPUs (AMD EPYC).", "rev-vdW-DF2 relaxation (127 atoms): 581 s on 8 vCPUs (Intel Xeon).", "rev-vdW-DF2 single point (127 atoms): 277 s on 8 vCPUs (Intel Xeon).", "vdW-DF2 relaxation (127 atoms): 1,931 s on 8 vCPUs (Intel Xeon).", "vdW-DF2 single point (127 atoms): 158 s on 8 vCPUs (AMD EPYC)."]}